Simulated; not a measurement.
{"what": "Modifying a surface, as before an etch: added F, on a rearranged form of bare C54-TiSi₂(001)", "coverage": "48 F atoms in the cell, which is 30.6 per nm², or 6 for each (1×1) cell of the unreconstructed face", "series": "The coverage changes, through 1, 6, 8, 12, 18, 24, 36 and 48 in the cell.", "method": "Plane-wave PAW DFT in our DFT code, with a smooth cutoff centred on 570 eV, a Γ-centred 3×3 mesh, a dipole correction, and Gaussian smearing of 0.2 eV, extrapolated to zero. Slabs and gases were relaxed in r²SCAN+rVV10. RPBE and rev-vdW-DF2 are single points on the r²SCAN+rVV10 structures and lattice, and of those only rev-vdW-DF2 has dispersion. The cell keeps the untreated lattice, so a modified layer can be strained. Energies have no zero-point, thermal or spin–orbit terms, and none is a barrier. Each slab's energy had a search for lower electronic states, spin-polarised ones included. Each gas is the lowest of a few shapes, in each functional's own lowest spin, which needn't be the measured ground state.", "starting_surface": "Ti₃₂Si₆₄, over 156.7 Å². The slab was cut from the bulk crystal, with 4 atomic layers. The lowest 2 are held at the bulk's places. This four-layer slab takes a slight (2×1) distortion, which is calculated and not a measured one. All that, and any count in its name, describes the surface as it was first made. A further search with nothing added, on learned potentials and then in DFT, found a rearranged form, which is the start here. Its energy against the first, in eV a cell, is -1.05 in r²SCAN+rVV10, -0.67 in RPBE and -0.69 in rev-vdW-DF2. Back bonds broken: 12 Si–Ti and 5 Si–Si. New ones: 1 Ti–Ti, 6 Si–Si and 7 Si–Ti. Atoms other than H, N, O, S and halogens that lie over 1.2 Å from the first places that they best match: 5 Si (up to 3.8 Å; 1 lifted, by up to 1.5) and 2 Ti (up to 3.9 Å). Its top, from which heights count, lies 1.5 Å above the first form's. A real surface needn't have this form.", "search": "Basin hopping with short anneals, on the learned potentials PET-MAD-XS and PET-MAD-S (1.6), which have no spin, tried 7,905 structures, with the added atoms on the surface, in its bonds and beneath it. From the lowest, 400 more were tried on another learned potential. In at least one round the lowest there didn't count, as part of its layer had come off or stood too high. The lowest from a search that began on the surface as it was first made was a start and a candidate too. The lowest structures at a neighbouring coverage (after a further search) were also tried here, first on a learned potential. The structure shown was missed by this coverage's own search, and found by a further search from a neighbouring coverage's lowest. The surface's own atoms could move, but none was added or lost. A structure didn't count if a molecule had come off, if two like added atoms had bonded, if one lay among the held atoms, or if it stood over 6 Å above the starting top. DFT calculated 26 of them and relaxed 8, with PET-MAD-S choosing the optimiser's steps. DFT ranked them without spin, apart from the few that had a search for lower states, and then tried 23 of the others again with spin. The lowest in this cell needn't be the real surface's form, nor one that it can reach.", "known_errors": "This surface's values haven't been checked against measurements. On elemental metals, r²SCAN+rVV10 overbound 14 measured adatoms by a mean 12% of their bonds (0.41 eV), and RPBE erred by 5%. Against nine measured enthalpies of reactions among main-group gases, the bare electronic energies were off by a mean 2% (0.16 eV) in r²SCAN+rVV10, 8% in RPBE, 5% in rev-vdW-DF2 and 2% in HSE06. Against four of tungsten's fluorides, which also lack spin–orbit coupling, r²SCAN+rVV10 overbound by a mean 7% (0.9 eV). Removal energies haven't been checked against measurements, and aren't etch rates. They can jump by several eV between coverages, with how well the hole heals. Of about 1,600 whose remaining atoms another calculation also reached, a fifth were over 10% lower with the rest in its lowest known form. RPBE's removal energies can be far below the others'. In one test each on Si, TiN and HfO₂, relaxing the slabs in RPBE at its own volume raised them by 1, 5 and 19% (up to 0.65 eV), which closed under a fifth of that difference. A second search, twice as hard and from another seed, ended over 0.05 eV a cell above or below the first in 3 of 78 plain overlayers, and in 33 of 76 rebuilt layers. Those 33 differed by a median 3% of the mean reaction energy (0.04 eV), and four by over 10%. On the same structures and one k-point, VASP differed from our DFT code by a mean 0.7% in both 173 reaction energies (0.01 eV) and 100 removal energies (0.03 eV). Lower structures can still have been missed. A rebuilt layer's shift of levels depends on the structure that its search ended in, which all the methods share. In 76 such layers a second search moved it by a mean 22% (0.24 eV) in r²SCAN+rVV10, and by up to 2 eV, with a change of sign. It moved 78 plain overlayers' shifts by a mean 4%, and seven of those by 0.05 to 0.5 eV.", "lowest_structure_in_r²SCAN+rVV10": "Back bonds broken in the cell: 55. Added atoms that lie beneath a neighbour: 12. Atoms other than H, N, O, S and halogens that lie over 1.2 Å from the starting places that they best match: 12 Si (up to 5.8 Å; 8 lifted by over 1.5 Å, and at most 4.9) and 3 Ti (up to 6.0 Å; 1 lifted by over 1.5 Å, and at most 4.2). With so many moved, another matching of the atoms could give far fewer broken and new bonds. New bonds among the surface's own atoms: 2 Ti–Ti, 6 Si–Si and 3 Si–Ti.", "reaction_energies_eV (negative is downhill)": [{"reaction": "1/2 F₂(g) → F(surface)", "mean_from_the_starting_surface": {"r²SCAN+rVV10": -4.25, "RPBE": -3.68, "rev-vdW-DF2": -3.99}, "methods_on_its_sign": "they agree", "mean_from_36_to_48_in_the_cell": {"r²SCAN+rVV10": -4.05, "RPBE": -3.55, "rev-vdW-DF2": -3.84}}, {"reaction": "F(g) → F(surface)", "mean_from_the_starting_surface": {"r²SCAN+rVV10": -5.11, "RPBE": -4.65, "rev-vdW-DF2": -5.17}, "methods_on_its_sign": "they agree"}, {"reaction": "HF(g) → F(surface) + 1/2 H₂(g)", "mean_from_the_starting_surface": {"r²SCAN+rVV10": -1.44, "RPBE": -0.98, "rev-vdW-DF2": -1.28}, "methods_on_its_sign": "they agree"}], "taking_off_an_atom": {"about": "The energy to take one atom of the surface into the gas, alone or with ligands from within 5 Å. PET-MAD-S ranked up to 12 unlike atoms that have enough within that reach, mostly with only their own and the nearest others, and DFT relaxed what the easiest of those left behind. That had no further search, so each value is an upper bound on its reaction's energy in this cell. A lone atom was taken from a modified site. Bonds and moves are net changes, since a like atom can drop into the hole. Only these products were tried.", "from_this_surface": [{"leaves_as": "TiF₃(g)", "its_unpaired_electrons_in_r²SCAN+rVV10": 1, "energy_eV": {"r²SCAN+rVV10": 2.08, "RPBE": 1.1, "rev-vdW-DF2": 1.79}, "methods_on_the_sign": "they agree", "bonds_cut": {"Ti–F": 3}, "its_ligands": "It had 3 of its 3 ligands already.", "atoms_tried": 1, "largest_move_of_the_rest_Å": 2.32, "doubts": ["Some of these results are doubtful; see the notes after them."], "notes_on_the_results": {"doubts": ["It's magnetic in r²SCAN+rVV10 (1.3 μB over all atoms) but hardly or not at all in RPBE, so that may be r²SCAN's known excess of magnetism."]}}, {"leaves_as": "SiF₄(g)", "its_unpaired_electrons_in_r²SCAN+rVV10": 0, "energy_eV": {"r²SCAN+rVV10": 0.6, "RPBE": -1.12, "rev-vdW-DF2": 0.21}, "methods_on_the_sign": "they disagree, though the two with dispersion agree", "bonds_cut": {"Ti–F": 1}, "its_ligands": "It had 4 of its 4 ligands already.", "atoms_tried": 9, "largest_move_of_the_rest_Å": 1.86}], "from_the_starting_surface": [{"leaves_as": "Ti(g)", "its_unpaired_electrons_in_r²SCAN+rVV10": 4, "energy_eV": {"r²SCAN+rVV10": 6.74, "RPBE": 6.46, "rev-vdW-DF2": 7.1}, "methods_on_the_sign": "they agree", "bonds_cut": {"Ti–Ti": 1, "Si–Ti": 6}, "atoms_tried": 8, "largest_move_of_the_rest_Å": 0.59}], "gave_no_value": ["TiF₄"]}, "the_modified_layer": {"about": "All in r²SCAN+rVV10, as means over each group. For the surface's own atoms, two numbers are the values before and after the modification. Bonds are judged by distance. A back bond joins two of the starting surface's atoms, other than H and terminal groups, and counts as broken once it's 25% longer or another atom has gone into it. ICOHP (more negative for a stronger covalent bond, and not a bond energy) and the bond order ICOBI come from our DFT code's own, still provisional projection, and compare only between bonds of the same elements. Bader's charges are left out where their basins are in doubt. Löwdin's depend on the projection, and show only trends.", "added_atoms": [{"atoms": "24 F, bonded to 1 Si", "height_over_those_Å": 0.59, "Bader_charge_e": -0.85, "Löwdin_charge_e": -0.46, "F–Si": {"length_Å": 1.579, "range_Å": [1.55, 1.63], "ICOHP_eV": -8.89, "ICOBI": 0.68}}, {"atoms": "11 F, bonded to 1 Si and 1 Ti, with at least one of those over 0.6 Å above it", "height_over_those_Å": 0.09, "Bader_charge_e": -0.85, "Löwdin_charge_e": -0.47, "F–Si": {"length_Å": 1.669, "range_Å": [1.58, 1.76], "ICOHP_eV": -7.51, "ICOBI": 0.53}, "F–Ti": {"length_Å": 2.217, "range_Å": [2.03, 2.48], "ICOHP_eV": -1.85, "ICOBI": 0.19}}, {"atoms": "4 F, bonded to 2 Ti", "height_over_those_Å": 0.68, "Bader_charge_e": -0.75, "Löwdin_charge_e": -0.48, "F–Ti": {"length_Å": 2.034, "range_Å": [1.93, 2.19], "ICOHP_eV": -2.98, "ICOBI": 0.36}}, {"atoms": "3 F, bonded to 3 Ti", "height_over_those_Å": 0.67, "Bader_charge_e": -0.78, "Löwdin_charge_e": -0.46, "F–Ti": {"length_Å": 2.082, "range_Å": [2.01, 2.2], "ICOHP_eV": -2.43, "ICOBI": 0.27}}, {"atoms": "3 F, bonded to 1 Ti", "height_over_those_Å": 0.72, "Bader_charge_e": -0.57, "Löwdin_charge_e": -0.35, "F–Ti": {"length_Å": 1.739, "ICOHP_eV": -6.53, "ICOBI": 1.0}}, {"atoms": "2 F, bonded to 1 Si and 1 Ti", "height_over_those_Å": 0.94, "Bader_charge_e": -0.85, "Löwdin_charge_e": -0.45, "F–Si": {"length_Å": 1.716, "range_Å": [1.69, 1.74], "ICOHP_eV": -6.59, "ICOBI": 0.46}, "F–Ti": {"length_Å": 2.115, "range_Å": [2.04, 2.19], "ICOHP_eV": -2.21, "ICOBI": 0.25}}, {"atoms": "1 F, bonded to 1 Si and 2 Ti, with at least one of those over 0.6 Å above it", "height_over_those_Å": 0.18, "Bader_charge_e": -0.84, "Löwdin_charge_e": -0.47, "F–Ti": {"length_Å": 2.145, "ICOHP_eV": -2.0, "ICOBI": 0.21}, "F–Si": {"length_Å": 1.886, "ICOHP_eV": -4.68, "ICOBI": 0.33}}], "lowest_and_highest_added_atom_over_the_starting_top_Å": [-1.69, 5.06], "mean_distance_to_the_nearest_like_added_atom_Å": {"F": 2.45}, "the_surface's_atoms": [{"atoms": "1 Si, bonded to 1 F of the added atoms", "rise_Å": 0.2, "Bader_charge_e": [-0.6, 0.55], "change_of_Löwdin_charge_e": 0.77, "back_bonds_an_atom": {"before": 6.0, "kept": 5.0, "broken": 1.0, "new": {"Ti": 1.0}}, "kept_back_bonds": {"to": "Si, Ti", "length_Å": [2.576, 2.652], "ICOHP_eV": [-2.84, -2.97], "ICOBI": [0.46, 0.459]}}, {"atoms": "1 Si, bonded to 2 F of the added atoms", "rise_Å": -0.01, "Bader_charge_e": [-0.59, 1.3], "change_of_Löwdin_charge_e": 1.07, "back_bonds_an_atom": {"before": 6.0, "kept": 3.0, "broken": 3.0, "new": {"Si": 1.0, "Ti": 1.0}}, "kept_back_bonds": {"to": "Si, Ti", "length_Å": [2.577, 2.763], "ICOHP_eV": [-2.99, -2.72], "ICOBI": [0.433, 0.359]}}, {"atoms": "5 lifted Si, bonded to 3 F of the added atoms", "rise_Å": 3.32, "Bader_charge_e": [-0.62, null], "change_of_Löwdin_charge_e": 1.92, "back_bonds_an_atom": {"before": 4.8, "kept": 0.2, "broken": 4.6, "new": {"Si": 0.8}}, "kept_back_bonds": {"to": "Si", "length_Å": [2.316, 2.339], "ICOHP_eV": [-5.66, -6.15], "ICOBI": [0.874, 0.819]}}, {"atoms": "1 lifted Si, bonded to 4 F of the added atoms", "rise_Å": 3.3, "Bader_charge_e": [-0.53, 3.4], "change_of_Löwdin_charge_e": 2.19, "back_bonds_an_atom": {"before": 6.0, "kept": 0.0, "broken": 6.0}}, {"atoms": "1 Si, bonded to 5 F of the added atoms", "rise_Å": 0.98, "Bader_charge_e": [-0.29, 3.41], "change_of_Löwdin_charge_e": 2.32, "back_bonds_an_atom": {"before": 4.0, "kept": 0.0, "broken": 4.0}}, {"atoms": "1 lifted Si, bonded to 5 F of the added atoms", "rise_Å": 2.39, "Bader_charge_e": [-0.52, 3.41], "change_of_Löwdin_charge_e": 2.26, "back_bonds_an_atom": {"before": 6.0, "kept": 0.0, "broken": 6.0}}, {"atoms": "1 lifted Si, bonded to 6 F of the added atoms", "rise_Å": 1.85, "Bader_charge_e": [-0.91, 3.42], "change_of_Löwdin_charge_e": 2.31, "back_bonds_an_atom": {"before": 6.0, "kept": 0.0, "broken": 6.0}}, {"atoms": "5 Ti, bonded to 1 F of the added atoms", "rise_Å": 0.03, "Bader_charge_e": [1.25, 1.35], "change_of_Löwdin_charge_e": 0.15, "back_bonds_an_atom": {"before": 9.6, "kept": 8.2, "broken": 1.4, "new": {"Si": 0.6, "Ti": 0.4}}, "kept_back_bonds": {"to": "Si, Ti", "length_Å": [2.701, 2.746], "ICOHP_eV": [-1.55, -1.49], "ICOBI": [0.297, 0.298]}}, {"atoms": "5 Ti, bonded to 3 F of the added atoms", "rise_Å": -0.03, "Bader_charge_e": [1.25, 1.58], "change_of_Löwdin_charge_e": 0.35, "back_bonds_an_atom": {"before": 6.4, "kept": 3.2, "broken": 3.2, "new": {"Si": 0.8, "Ti": 0.6}}, "kept_back_bonds": {"to": "Si, Ti", "length_Å": [2.616, 2.622], "ICOHP_eV": [-1.83, -2.1], "ICOBI": [0.398, 0.499]}}, {"atoms": "1 Ti, bonded to 4 F of the added atoms", "rise_Å": 0.02, "Bader_charge_e": [1.3, 1.56], "change_of_Löwdin_charge_e": 0.33, "back_bonds_an_atom": {"before": 7.0, "kept": 4.0, "broken": 3.0, "new": {"Ti": 1.0}}, "kept_back_bonds": {"to": "Si", "length_Å": [2.653, 2.604], "ICOHP_eV": [-1.82, -2.13], "ICOBI": [0.37, 0.496]}}, {"atoms": "1 Ti, bonded to 5 F of the added atoms", "rise_Å": -0.01, "Bader_charge_e": [1.17, 1.83], "change_of_Löwdin_charge_e": 0.6, "back_bonds_an_atom": {"before": 7.0, "kept": 3.0, "broken": 4.0}, "kept_back_bonds": {"to": "Si, Ti", "length_Å": [2.642, 2.688], "ICOHP_eV": [-1.72, -1.78], "ICOBI": [0.443, 0.454]}}, {"atoms": "1 lifted Ti, bonded to 6 F of the added atoms", "rise_Å": 4.21, "Bader_charge_e": [1.23, 2.48], "change_of_Löwdin_charge_e": 1.14, "back_bonds_an_atom": {"before": 8.0, "kept": 0.0, "broken": 8.0}}], "broken_back_bonds_in_the_cell": 55}, "levels_eV": {"work_function_before_and_after": {"r²SCAN+rVV10": [4.5, 5.63], "RPBE": [4.3, 5.4], "rev-vdW-DF2": [4.58, 5.72]}, "its_change": {"r²SCAN+rVV10": 1.12, "RPBE": 1.1, "rev-vdW-DF2": 1.14}}, "other_structures": {"others_that_r²SCAN+rVV10_relaxed_to_within_0.01_to_0.2_eV_a_cell": 0, "some_with_other_sites_or_bonds (which needn't be the next lowest)": [{"r²SCAN+rVV10_energy_above_this_one_eV_a_cell": 0.26, "added_atoms": "16 F bonded to 1 Si; 11 F bonded to 1 Si and 1 Ti, with at least one of those over 0.6 Å above it; 9 F bonded to 1 Ti; 5 F bonded to 2 Ti; 3 F bonded to 1 Si and 1 Ti; 2 F bonded to 1 Si, with at least one of those over 0.6 Å above it; 1 F bonded to 1 Ti, with at least one of those over 0.6 Å above it; 1 F bonded to 2 Ti, with at least one of those over 0.6 Å above it. Broken bonds of the surface's own: 55. New ones: 10."}]}, "structure": {"about": "Relaxed in r²SCAN+rVV10, in Cartesian Å, and without its 48 deepest atoms.", "cell": [[12.547, 0.0, 0.0], [-1.763, 12.492, 0.0], [0.0, 0.0, 26.0]], "added": ["F 3.83 11.87 15.03", "F 6.00 10.68 14.43", "F 3.77 9.51 14.08", "F 7.94 1.21 13.78", "F 2.92 7.05 13.18", "F 10.38 2.23 13.13", "F 8.06 12.05 12.87", "F -0.31 9.50 12.30", "F 8.77 4.71 12.25", "F 9.11 9.52 12.24", "F 0.24 6.84 12.18", "F 4.04 3.14 12.01", "F 11.43 4.73 11.97", "F 7.43 7.62 11.97", "F 1.78 2.02 11.95", "F 4.95 0.45 11.91", "F 10.31 7.02 11.68", "F 6.68 9.99 11.66", "F 1.93 4.54 11.66", "F 1.89 9.88 11.54", "F 4.42 8.34 11.53", "F 4.39 5.81 11.51", "F 7.46 0.11 11.50", "F 12.23 0.44 11.49", "F 8.20 2.55 11.47", "F 6.65 4.13 10.74", "F 2.35 7.15 10.70", "F 0.45 11.56 10.68", "F 4.06 10.91 10.68", "F 10.05 0.99 10.66", "F 11.82 2.56 10.24", "F -1.23 9.94 10.23", "F 8.34 5.67 10.11", "F 9.33 3.63 9.77", "F 0.77 8.91 9.73", "F 5.94 1.74 9.63", "F 9.62 11.83 9.48", "F 7.02 11.67 9.36", "F 0.61 0.86 9.28", "F 5.82 6.36 9.19", "F 5.59 9.77 9.13", "F 3.43 5.83 8.91", "F 2.18 11.25 8.82", "F 3.37 8.35 8.52", "F 10.90 1.47 8.45", "F 4.58 12.12 8.38", "F -0.23 11.04 8.30", "F 7.00 4.46 8.29"], "others": ["Si 4.51 10.89 14.02", "Ti 9.19 1.13 12.54", "Si 4.32 11.87 11.91", "Si 3.53 7.08 11.76", "Si 7.90 9.01 11.39", "Si 11.61 6.17 11.37", "Si 2.64 3.16 11.29", "Si 0.37 9.97 10.96", "Si 8.23 4.16 10.88", "Si 11.66 0.88 10.08", "Si 8.35 8.84 9.10", "Si -0.61 6.02 9.07", "Si 2.90 2.92 9.00", "Si 4.79 1.71 8.48", "Ti 1.74 7.02 8.46", "Ti 4.92 4.61 8.45", "Ti 2.51 0.37 8.43", "Ti 11.18 3.59 8.41", "Ti 10.46 10.22 8.35", "Ti 7.57 6.55 8.35", "Ti 3.80 10.31 8.32", "Si 10.11 7.62 8.22", "Si 1.02 4.51 8.22", "Si 6.77 10.61 8.18", "Ti 8.10 9.27 6.45", "Ti -0.84 6.17 6.41", "Si 5.48 2.62 6.39", "Ti 4.57 12.41 6.37", "Ti 3.52 7.92 6.37", "Ti 2.69 3.12 6.35", "Si 0.86 8.30 6.33", "Si 9.88 4.13 6.32", "Ti 10.75 1.60 6.31", "Ti -0.05 10.99 6.30", "Si 7.23 12.05 6.27", "Si 1.02 1.08 6.27", "Ti 7.13 4.71 6.26", "Si 9.76 11.47 6.26", "Si -0.03 3.52 6.26", "Si 1.86 5.77 6.26", "Si 3.63 0.54 6.26", "Si 10.86 8.85 6.26", "Si 6.31 7.27 6.25", "Si 8.98 6.65 6.25", "Si 5.40 9.81 6.25", "Si 8.01 2.05 6.21", "Si 4.43 5.22 6.18", "Si 2.70 10.48 6.15"]}, "run_times": ["r²SCAN+rVV10 relaxation of the starting surface in our DFT code, with other functionals' single points, 2 runs (96 atoms): 1,681 to 2,673 s each on 16 vCPUs (AMD EPYC, Intel Xeon).", "r²SCAN+rVV10 relaxations of a gas in our DFT code, with other functionals' single points, 7 runs (1 to 5 atoms): 29 to 1,851 s each on 8 vCPUs (AMD EPYC, AMD EPYC 9755).", "r²SCAN+rVV10 relaxations with the treatment undone, in our DFT code (96 atoms): 142 s on 32 vCPUs (AMD EPYC).", "r²SCAN+rVV10 relaxations of the surfaces that products leave behind, in our DFT code, with other functionals' single points, 3 runs (95 to 139 atoms): 1,159 to 5,316 s each on 32 vCPUs (AMD EPYC, AMD EPYC 9755, Intel Xeon).", "basin hopping on the learned potentials PET-MAD-XS and PET-MAD-S (1.6), 4 runs (144 atoms): 2,353 to 8,058 s each on 16 vCPUs (AMD EPYC).", "random changes to structures, with no calculation, 2 runs: 7 to 8 s each on 4 vCPUs (AMD EPYC).", "relaxations with a learned potential, and not DFT, 3 runs (144 atoms): 2 to 56 s each on one shared H100.", "r²SCAN+rVV10 relaxations of a coverage's candidates in our DFT code, with other functionals' single points, 4 runs (144 atoms): 2,314 to 17,744 s each on 32 vCPUs (AMD EPYC, Intel Xeon)."]}